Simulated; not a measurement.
{"formula": "RbMnIO6", "space_group": "P312", "property": "altermagnetism and spin splitting", "method": {"name": "r²SCAN", "program": "dft", "known_error": "Its classing of a given order agreed with a second analysis for all 137 antiferromagnets in our tests, so it is as sure as the calculated order and structure."}, "notes": ["These values belong to the calculated collinear order, which may well not be the real one, and another order would have others.", "The values leave out spin–orbit coupling.", "The remaining notes are on the crystal's structure and ground state.", "r²SCAN can choose the wrong magnetic order, or give one to a crystal that really has none."], "caution": "The crystal's structure or ground state is in some doubt; see the notes after the results.", "structure": {"cell": {"a": 5.033, "c": 6.413}, "sites": [["Rb", "1a", 0, 0, 0], ["Mn", "1d", "1/3", "2/3", 0.5], ["I", "1f", "2/3", "1/3", 0.5], ["O", "6l", 0.3813, 0.0019, 0.6654]], "relaxed_in": "r²SCAN", "starting_structure": "a calculated one, made by putting other elements into a structure from the Materials Project or the Crystallography Open Database and relaxing it with the learned potential PET-OMat"}, "values": {"is_altermagnet": false, "largest_spin_moment_within_a_sphere_μB": 2.48}, "ground_state": {"method": "r²SCAN", "program": "dft", "energy_above_hull_meV_per_atom": 0, "magnetic_order": "antiferromagnetic"}, "notes_on_the_results": {"notes": ["In the calculated order, spins are opposed in 2/3 of the Mn–Mn pairs at 5.03 Å and in none at 6.41 Å. The real crystal's pattern can be another.", "It isn't an altermagnet, since a translation takes one spin's atoms to the other's, which makes the two spins' bands the same at every k-point. None of the orders that were searched is one.", "The remaining notes are on the crystal's structure and ground state.", "Without a U, the gap in r²SCAN of a compound with moments on an open d shell can be several times too narrow."]}}